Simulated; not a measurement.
{"formula": "Na5TbW4O16", "space_group": "I4_1/a", "property": "band gap", "method": {"name": "HSE06, without phonons or spin–orbit coupling, but for the values that name the coupling", "program": "our DFT code"}, "notes": ["Real 4f levels can lie within the gap, and absorb light below it.", "The remaining notes are on the crystal's structure and ground state.", "Tb is calculated as trivalent, with its 4f electrons held in the core, so their moment and levels are left out. Its PAW file is pslibrary's, regenerated with an added f projector that was set by agreement with VASP.", "The ground state's values with spin–orbit coupling are our DFT code's without it, plus the changes that VASP finds in r²SCAN, since our DFT code can't add it with our PAW files that hold 4f electrons in the core."], "values": {"band_gap_eV": 6.2, "gap_type": "direct", "valence_top_at": "Γ", "conduction_bottom_at": "Γ", "least_direct_gap_eV": 6.2, "band_gap_with_spin_orbit_eV": 6.13, "least_direct_gap_with_spin_orbit_eV": 6.13}, "structure": {"origin_choice": 2, "cell": {"a": 11.449, "c": 11.274}, "sites": [["Na", "4a", 0, 0.25, 0.125], ["Na", "16f", 0.12, 0.0448, 0.8445], ["Tb", "4b", 0, 0.25, 0.625], ["W", "16f", 0.0933, 0.0669, 0.3638], ["O", "16f", 0.03, 0.3982, 0.2748], ["O", "16f", 0.0609, 0.3644, 0.7891], ["O", "16f", 0.0811, 0.4287, 0.5585], ["O", "16f", 0.1836, 0.4652, 0.9811]], "relaxed_in": "r²SCAN", "starting_structure": "a calculated one from the Materials Project"}, "ground_state": {"method": "r²SCAN", "program": "our DFT code", "energy_above_hull_meV_per_atom": 0, "band_gap_eV": 5.09, "band_gap_with_spin_orbit_eV": 5.03, "magnetic_order_without_4f_moments": "none"}, "notes_on_the_results": {"notes": ["The gap with spin–orbit coupling is HSE06's, less the 0.07 eV that the coupling takes from the gap in VASP's r²SCAN on this structure. That is only an estimate. The least direct gap with it is estimated in the same way. The coupling can't be added in our DFT code, since our PAW files with 4f electrons in the core are only scalar-relativistic.", "The remaining notes are on the crystal's structure and ground state.", "Tb's filled 4f level can really lie above the anions' bands, and narrow the gap greatly. Tb₂O₃'s measured optical gap is 3.8 eV (quoted by Gillen et al., arXiv:1208.0503), while in our test HSE06 gave 5.1 with Tb's 4f shell frozen."], "on_the_method": {"known_error": "In our tests on 35 oxides of early transition metals to which it gave over 4 eV, HSE06's gap was always wider than the measured one, mostly an edge of absorption, by 1.0 eV on average."}}, "run_times": {"this_property": ["Our DFT code, HSE06 single point with band energies (52 atoms, 2×2×2 k-mesh, bands at 1 k-point): 4.0 min on 16 vCPUs (AMD EPYC)."]}}